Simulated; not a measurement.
{"formula": "NbCoNiZn", "space_group": "F-43m", "property": "magnetic ordering temperature, exchange couplings and magnons", "method": {"name": "r²SCAN linear response, with a classical Monte Carlo", "program": "The DFT code and UppASD 6.0.2"}, "notes": ["The spins are turned slightly, with all the electrons free to relax, and the energy is mapped on E = −Σ J e·e over pairs of unit vectors, so a positive J favours parallel spins.", "The Curie–Weiss temperature is much rougher than an ordering temperature, and can have the wrong sign where couplings compete.", "A coupling's neighbours are the number of such pairs that an atom of its first site has, on average.", "The remaining notes are on the crystal's structure and ground state.", "r²SCAN puts the magnetic metals Cr, Fe and Co too low in energy beside many of their compounds, so one that has been made can seem unstable, most of all where that element is among its competing phases.", "r²SCAN can give a metal moments that are too large, or that the real one lacks, and can choose the wrong order."], "caution": "Some of these results are doubtful; see the notes after them.", "structure": {"cell": {"a": 5.93}, "sites": [["Nb", "4a", 0, 0, 0], ["Co", "4c", 0.25, 0.25, 0.25], ["Ni", "4d", 0.75, 0.75, 0.75], ["Zn", "4b", 0.5, 0.5, 0.5]], "relaxed_in": "r²SCAN", "starting_structure": "a calculated one from the Alexandria database"}, "values": {"curie_temperature_K": 211, "mean_field_temperature_K": 229, "curie_weiss_temperature_K": 229, "model_keeps_the_order": true, "magnon_bandwidth_meV": 85, "spin_wave_stiffness_meV_Å2": 550, "exchange_stiffness_pJ_per_m": 8.5, "mean_spins_with_what_they_induce_μB": {"Co": 2.0}, "chief_couplings": [{"pair": "Co–Co", "distance_Å": 4.19, "neighbours": 12, "J_meV": -0.92}, {"pair": "Co–Co", "distance_Å": 5.93, "neighbours": 6, "J_meV": 5.08}, {"pair": "Co–Co", "distance_Å": 7.26, "neighbours": 24, "J_meV": 1.11}, {"pair": "Co–Co", "distance_Å": 8.39, "neighbours": 12, "J_meV": 0.56}, {"pair": "Co–Co", "distance_Å": 9.38, "neighbours": 24, "J_meV": 0.19}, {"pair": "Co–Co", "distance_Å": 11.09, "neighbours": 48, "J_meV": 0.05}]}, "ground_state": {"method": "r²SCAN", "program": "dft", "energy_above_hull_meV_per_atom": 5, "magnetic_order": "ferromagnetic"}, "notes_on_the_results": {"notes": ["In this calculation it is a metal. The moment on Ni (0.56 μB) counts as induced, and not as a spin. Induced moments are by Hirshfeld's partitioning.", "All of one atom's couplings add up to: Co +59.1 meV. The model fades them out between 12 and 24 Å, and each sum is of the faded ones, though the chief couplings are given whole.", "In the model this order is stable against every small turn, so no spiral, canting or other order lies lower.", "The magnons are from linear spin-wave theory without anisotropy. The higher magnons would be broadened by the electrons' spin flips.", "The response is on a k-mesh of 1,728 points, with a smearing of 0.1 eV.", "A metal's distant couplings converge slowly. In our test on 142 metals of up to 16 atoms, by the force theorem, a k-mesh 1.5 times as fine, with the couplings faded out by 36 Å, changed the mean-field temperature by a median 1%. It changed those stiffnesses and magnon speeds that we would give as values by a median 3%, and one in ten by over 14%, and it reversed the order's stability against small turns in 9 of the metals.", "The remaining notes are on the crystal's structure and ground state.", "The crystal's relaxation moved far from the starting structure.", "The crystal's relaxation began in space group I-4m2 with 4 atoms in the primitive cell, and ended within 0.03 Å of the higher symmetry of space group F-43m."]}, "run_times": {"this_property": ["r²SCAN single point (4 atoms, 7×7×7 k-mesh, spin-polarised, light settings): 8 s on 4 vCPUs (Intel Xeon).", "r²SCAN single point with exchange couplings (4 atoms, 12×12×12 k-mesh, spin-polarised): 9.2 min on 8 vCPUs (Intel Xeon).", "UppASD, classical Heisenberg Monte Carlo temperature scan with the model's ground state and spin waves (1 spin and 530 couplings per cell, supercells of some thousands of spins): 6.8 min on 2 vCPUs (AMD EPYC).", "Together these used 88 vCPU-minutes."]}}